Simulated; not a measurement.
{"formula": "Rb8O3F2", "space_group": "C2/m", "property": "relaxed structure and formation energy", "method": {"name": "r²SCAN+rVV10", "program": "dft"}, "notes": ["The hull is built from a list of measured and predicted phases of these elements, in the same method. Most of those were relaxed by a learned potential and then loosely by DFT, which in a few left the potential's cell as it was.", "A label such as Rb1 counts that element's sites, in the structure's order.", "The formation energy is relative to bcc Rb, O₂ molecules and F₂ molecules.", "Our list of phases has no other structure of this formula, so none was compared."], "caution": "Some of these results are doubtful; see the notes after them.", "values": {"formation_energy_eV_per_atom": -1.604, "energy_above_hull_meV_per_atom": 70, "cohesive_energy_eV_per_atom": 2.91, "band_gap_eV": 0.96, "gap_is_direct": false, "least_direct_gap_eV": 0.98, "density_g_per_cm3": 3.51, "volume_Å3_per_atom": 27.99, "magnetic_order": "none", "dimensions_of_bonding": 3, "is_polar": false, "nearest_neighbours_Å": {"Rb–O": 2.66, "Rb–F": 2.85}, "neighbours": {"Rb1": "3 O (2 at 2.75 and 1 at 2.76 Å) and 1 F at 3.14 Å [RbO₃F, with angles of 94, 100 and 167°]", "Rb2": "2 O at 2.66 Å and 1 F at 2.85 Å [RbO₂F, with angles of 93 and 130°]", "Rb3": "2 O at 2.69 and 2.70 Å and 2 F at 2.87 and 2.89 Å [RbO₂F₂, with angles of 97 to 127°]", "O1": "6 Rb (4 at 2.69 and 2 at 2.76 Å)", "O2": "6 Rb (2 at 2.66, 2 at 2.70 and 2 at 2.75 Å)", "F": "6 Rb at 2.85 to 3.14 Å"}, "shortest_distances_of_other_pairs_Å": {"Rb–Rb": 3.45}, "lowest_mixture_of_other_formulas": [{"formula": "Rb2O", "space_group": "Fm-3m", "share_of_atoms": 0.692, "formation_energy_eV_per_atom": -1.123, "structure_is_from": "the Materials Project"}, {"formula": "RbF", "space_group": "Fm-3m", "share_of_atoms": 0.308, "formation_energy_eV_per_atom": -2.916, "structure_is_from": "the Materials Project"}], "energy_above_that_mixture_meV_per_atom": 70}, "structure": {"cell": {"a": 13.914, "b": 8.065, "c": 6.883, "beta": 109.58}, "sites": [["Rb", "4i", 0.1076, 0, 0.4177], ["Rb", "4i", 0.3888, 0, 0.5849], ["Rb", "8j", 0.1197, 0.2219, 0.8976], ["O", "2a", 0, 0, 0], ["O", "4h", 0, 0.2609, 0.5], ["F", "4i", 0.2739, 0, 0.8589]], "relaxed_in": "r²SCAN+rVV10", "before_relaxation": {"source": "a calculated one from the Alexandria database", "space_group": "C2/m", "cell": {"a": 13.735, "b": 8.26, "c": 7.244, "beta": 101.83}, "sites": [["Rb", "4i", 0.0983, 0, 0.3652], ["Rb", "4i", 0.3933, 0, 0.6102], ["Rb", "8j", 0.1207, 0.2218, 0.8671], ["O", "2a", 0, 0, 0], ["O", "4h", 0, 0.2548, 0.5], ["F", "4i", 0.2899, 0, 0.9127]]}}, "notes_on_the_results": {"notes": ["DFT reaches this structure both by itself and after a learned potential has taken the relaxation's first steps. No distortion of lower symmetry was looked for, except any that an order of spins or orbitals brings, so the crystal may be unstable against one.", "No moments survive from a start with parallel spins.", "The band gap is indirect, from the zone-boundary point k = (0.5, 0.5, 0) to Γ. The least direct gap lies at Γ. Here k is in the reciprocal axes of the conventional cell.", "At its size, the gap in r²SCAN+rVV10 is typically 20 to 40% too narrow, by our tests, and can be under half the real one."], "on_the_method": {"known_error": "On compounds with a large volume per atom in our tests, it missed measured formation enthalpies by 0.06 eV per atom and volumes by 1.7% on average. Its competing phases and elements may have used any of our builds. Put on one zero, their energies agreed within 0.13 meV per atom in nine of ten, but about one magnetic run in fifty ended in another state."}}, "run_times": {"relaxation_and_ground_state": ["The learned potential PET-MAD, first guess at the structure, which DFT may not use (13 atoms): 15 s on 4 vCPUs (Intel Xeon).", "r²SCAN+rVV10 single point, 2 runs (13 atoms, 30 k-points, spin-polarised): 27 to 29 s each on 4 vCPUs (Intel Xeon).", "r²SCAN+rVV10 single point (13 atoms, 120 k-points): 15 s on 16 vCPUs (Intel Xeon).", "r²SCAN+rVV10 relaxation, 4 runs (13 atoms): from 7 s (60 k-points, 2 steps) to 23 s (60 k-points, 7 steps) on 16 vCPUs (Intel Xeon), summing to 57 s.", "r²SCAN+rVV10 single point with band energies, 2 runs (13 atoms, 72 k-points): 11 s (bands at 117 k-points) and 12 s (bands at 23 k-points) on 16 vCPUs (Intel Xeon).", "Together these used 30 vCPU-minutes."]}}